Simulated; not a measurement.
{"formula": "CuO", "space_group": "P4_2/mmc", "property": "the optical frequencies, with the atoms that move in each", "method": {"name": "lattice dynamics at Γ, starting from the crystal as relaxed in r²SCAN", "program": "our DFT code", "run_in": "r²SCAN", "as_run": ["Our DFT code calculated the vibrations at Γ from displacements in r²SCAN, for the relaxed crystal, in its magnetic order and averaged over that order's domains."], "in_general": "The harmonic frequencies at the zone centre of the primitive cell are calculated in the ground state's own method and magnetic order, for a metal or an insulator. They leave out the longitudinal shift, anharmonicity and the rest of the zone, so they can't show that a crystal is stable. Against 15 or more crystals' measurements, r²SCAN's and HSE06's highest frequency was typically 2 or 3% off, more if soft. Our DFT code gives the force constants, or VASP the forces on displaced atoms, from which our own scripts take them. The scripts impose the crystal's symmetry and the acoustic sum rule, and find the modes."}, "notes": ["Our DFT code calculated the vibrations at Γ from displacements in r²SCAN, for the relaxed crystal, in its magnetic order and averaged over that order's domains."], "structure": {"cell": {"a": 2.894, "c": 5.141}, "sites": [["Cu", "2c", 0, 0.5, 0], ["O", "2e", 0, 0, 0.25]], "relaxed_in": "r²SCAN", "starting_structure": "a measured one from the Crystallography Open Database"}, "values": {"lowest_optical_vibration_at_Γ_in_cm⁻¹": 177, "highest_vibration_at_Γ_without_the_longitudinal_shift_in_cm⁻¹": 616}, "notes_on_the_results": {"notes": ["Optical vibrations at Γ in cm⁻¹, each with the element that has the largest share of its kinetic energy: 177 (×2, 95% Cu), 314 (100% Cu), 317 (×2, 100% O), 503 (×2, 75% O), 533 (80% O), 616 (100% O). In a polar crystal these are the transverse frequencies.", "Each element's frequency in cm⁻¹, if one of its atoms moved in every primitive cell, all in step, with the other atoms held, as a root mean square over sites and directions: Cu 239 and O 445. That leaves out the forces between an atom and its own copies, the nearest 2.9 Å away, so an atom that moved alone could be far faster. The root mean square of all the frequencies at Γ, with the three acoustic ones as zero, is 357 cm⁻¹."]}, "run_times": {"this_calculation": ["Our DFT code, r²SCAN finite-difference Γ-point phonons with their ground state (8 atoms, 243 k-points, spin-polarised): 5.3 min on 16 vCPUs (AMD EPYC)."]}}